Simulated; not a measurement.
{"formula": "PdCrIrO6", "space_group": "P-31c", "property": "band gap", "method": {"name": "HSE06, without phonons or spin–orbit coupling", "program": "dft", "known_error": "In our tests HSE06 and r²SCAN disagreed on which magnets are half-metals, as on Co₂MnSi and Co₂FeSi, and we have no test of one spin's gap against measurement."}, "notes": ["HSE06 exaggerates a metal's splitting of the spins, and can make a half-metal of one that really has no such gap, or no moments.", "The calculation keeps the crystal's symmetry, so it could miss a gap that needs orbitals or charges to order, or atoms to pair.", "Spin–orbit coupling, which is left out, can open a gap in a partly filled 4d or 5d shell.", "The remaining notes are on the crystal's structure and ground state.", "Without a U, r²SCAN can turn an insulating oxide or halide with moments into a metal.", "The magnetic orders were compared without spin–orbit coupling, which is strong on Ir, and can change which is lowest.", "r²SCAN can give a metal moments that are too large, or that the real one lacks, and can choose the wrong order."], "structure": {"cell": {"a": 4.942, "c": 8.699}, "sites": [["Pd", "2b", 0, 0, 0], ["Cr", "2c", "1/3", "2/3", 0.25], ["Ir", "2d", "2/3", "1/3", 0.25], ["O", "12i", -0.0064, 0.3481, 0.6273]], "relaxed_in": "r²SCAN", "starting_structure": "a calculated one from the Alexandria database"}, "values": {"band_gap_eV": 0.0, "gap_of_one_spin_eV": 1.8}, "ground_state": {"method": "r²SCAN", "program": "dft", "energy_above_hull_meV_per_atom": 80, "band_gap_eV": 0.0, "band_gap_with_spin_orbit_eV": 0.0, "magnetic_order": "ferrimagnetic"}, "notes_on_the_results": {"notes": ["The valence and conduction bands overlap, by at least 0.27 eV.", "It is a half-metal in HSE06: the minority spin has a gap of 1.80 eV, with the Fermi level about 0.9 eV above the gap's lower edge.", "In r²SCAN it is a half-metal too."]}, "run_times": {"this_property": ["HSE06 single point with band energies, 2 runs (18 atoms, 75 k-points, bands at 12 k-points, spin-polarised): 91 to 99 s each on 16 vCPUs (AMD EPYC).", "PBEsol+U single point, 8 runs (18 atoms, 18 k-points, spin-polarised): 6 to 12 s each on 4 vCPUs (AMD EPYC), summing to 68 s.", "PBEsol+U search for the lowest filling of the orbitals (18 atoms, 18 k-points, spin-polarised, light settings): 11 s on 4 vCPUs (AMD EPYC).", "Together these used 56 vCPU-minutes."]}}